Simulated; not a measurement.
{"formula": "Ba2CaRhO6", "space_group": "Fm-3m", "property": "effective masses", "method": {"name": "r²SCAN without spin–orbit coupling or phonons, as the bare bands' conductivity masses, averaged over each edge's carriers at 300 K", "program": "The DFT code and BoltzTraP2 26.3.1", "known_error": "We have no test on magnets, whose masses depend strongly on the functional."}, "notes": ["The distance to the next band is the least at one k-point, among the states within 0.1 eV of the edge.", "The masses are averaged over magnetic domains.", "The moments are held in their order, which a real crystal may have lost at 300 K. Another order, even of nearly the same energy, can halve or double a heavy mass.", "The remaining notes are on the crystal's structure and ground state.", "r²SCAN can choose the wrong magnetic order, or give one to a crystal that really has none."], "caution": "Some of these results are doubtful; see the notes after them.", "values": {"electron_mass_mₑ": 1.0, "electron_density_of_states_mass_mₑ": 1.1, "effective_density_of_conduction_states_at_300_K_per_cm3": 3.1e+19, "distance_to_the_next_conduction_band_of_its_spin_eV": 0.45, "hole_mass_mₑ": 2.4, "hole_density_of_states_mass_mₑ": 4.0, "effective_density_of_valence_states_at_300_K_per_cm3": 2e+20, "distance_to_the_next_valence_band_of_its_spin_eV": 0.12}, "structure": {"cell": {"a": 8.346}, "sites": [["Ba", "8c", 0.25, 0.25, 0.25], ["Ca", "4a", 0, 0, 0], ["Rh", "4b", 0.5, 0.5, 0.5], ["O", "24e", 0.2699, 0, 0]], "relaxed_in": "r²SCAN", "starting_structure": "a calculated one from the Alexandria database"}, "ground_state": {"method": "r²SCAN", "program": "dft", "energy_above_hull_meV_per_atom": 0, "magnetic_order": "antiferromagnetic"}, "notes_on_the_results": {"notes": ["The gap of these bands, 0.38 eV, is well under HSE06's, 1.13, but HSE06 can overstate the gaps of such compounds, so either may be the nearer.", "The real crystal may be a metal, without these band edges.", "The magnetic cell is twice as large as the crystal's primitive cell. That folds the bands, so the next band can be the same one, brought from another wavevector.", "The remaining notes are on the crystal's structure and ground state.", "Without a U, the gap in r²SCAN of a compound with moments on an open d shell can be several times too narrow.", "The ground state leaves out spin–orbit coupling, which is strong on Rh, and can change or remove the moments, and with them the order and any gap."]}, "run_times": {"this_property": ["r²SCAN single point with band energies, 5 runs (20 atoms, 150 k-points, spin-polarised): from 12 s (bands at 30 k-points) to 49 s (bands at 320 k-points) on 16 vCPUs (AMD EPYC), summing to 2.5 min.", "BoltzTraP2, band interpolation and Boltzmann transport (20 atoms, 18 bands, 219 irreducible k-points): 8 s on 4 vCPUs (Intel Xeon).", "Together these used 40 vCPU-minutes."]}}